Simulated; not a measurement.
{"formula": "Ba5Bi5O13", "space_group": "C2", "property": "effective masses", "method": {"name": "r²SCAN without spin–orbit coupling or phonons, as the bare bands' conductivity masses, averaged over each edge's carriers at 300 K", "program": "The DFT code and BoltzTraP2 26.3.1", "known_error": "In our tests against HSE06 with spin–orbit coupling, r²SCAN's mean masses were 8% off for the electrons of 12 semiconductors and 13% off for the holes of nine, which were mostly too light."}, "notes": ["A carrier's mass is the harmonic mean over directions.", "The distance to the next band is the least at one k-point, among the states within 0.1 eV of the edge.", "Spin–orbit coupling on its heavy atoms can change the masses markedly.", "Coordinates of k are in the reciprocal axes of the conventional cell."], "caution": "The crystal's structure or ground state is in some doubt; see the notes after the results.", "structure": {"cell": {"a": 11.178, "b": 5.965, "c": 25.752, "beta": 101.39}, "sites": [["Ba", "4c", 0.0749, 0, 0.1492], ["Ba", "4c", 0.0407, 0.5962, 0.6512], ["Ba", "4c", 0.1573, 0.1412, 0.4541], ["Ba", "4c", 0.148, 0.4428, 0.9593], ["Ba", "4c", 0.221, 0.0389, 0.7501], ["Bi", "2a", 0, 0.9656, 0], ["Bi", "2b", 0, 0.6395, 0.5], ["Bi", "4c", 0.1181, 0.0607, 0.3006], ["Bi", "4c", 0.0742, 0.5214, 0.8011], ["Bi", "4c", 0.2267, 0.4703, 0.1059], ["Bi", "4c", 0.1904, 0.1181, 0.6029], ["O", "4c", 0.0004, 0.323, 0.2656], ["O", "4c", 0.0133, 0.813, 0.7442], ["O", "4c", 0.0886, 0.5384, 0.1684], ["O", "4c", 0.0294, 0.1355, 0.6325], ["O", "4c", 0.1612, 0.9429, 0.9547], ["O", "4c", 0.1074, 0.655, 0.4423], ["O", "4c", 0.1223, 0.4063, 0.5426], ["O", "4c", 0.0771, 0.2446, 0.0509], ["O", "4c", 0.1262, 0.9047, 0.539], ["O", "4c", 0.1487, 0.7511, 0.0683], ["O", "4c", 0.2485, 0.3325, 0.3442], ["O", "4c", 0.1336, 0.192, 0.8437], ["O", "4c", 0.2306, 0.0484, 0.2433]], "relaxed_in": "r²SCAN", "starting_structure": "a calculated one from the Alexandria database"}, "values": {"electron_mass_mₑ": 0.9, "electron_masses_by_direction_mₑ": {"at 8° from [101]": 0.46, "along b": 1.1, "at 21° from a": 4.2}, "electron_density_of_states_mass_mₑ": 1.2, "effective_density_of_conduction_states_at_300_K_per_cm3": 3.3e+19, "conduction_bottom_at": "zone-boundary point k = (0, 0, 0.5)", "distance_to_the_next_conduction_band_eV": 0.21, "hole_mass_mₑ": 0.54, "hole_masses_by_direction_mₑ": {"at 8° from c": 0.31, "along b": 0.75, "at 8° from the normal to the bc plane": 0.96}, "hole_density_of_states_mass_mₑ": 0.57, "effective_density_of_valence_states_at_300_K_per_cm3": 1.1e+19, "valence_top_at": "zone-boundary point k = (0, 0, 0.5)", "distance_to_the_next_valence_band_eV": 0.17}, "ground_state": {"method": "r²SCAN", "program": "dft", "energy_above_hull_meV_per_atom": 57, "magnetic_order": "none"}, "notes_on_the_results": {"notes": ["The remaining notes are on the crystal's structure and ground state.", "The crystal's relaxation moved far from the starting structure.", "The ground state's band edges weren't searched for again with spin–orbit coupling, so its gap with that may be too wide.", "At its size, the gap in r²SCAN is typically 20 to 40% too narrow, by our tests, and can be under half the real one."]}, "run_times": {"this_property": ["r²SCAN single point with band energies, 6 runs (46 atoms, 36 k-points): from 59 s (bands at 28 k-points) to 4.2 min (bands at 190 k-points) on 16 vCPUs (AMD EPYC), summing to 19 min.", "BoltzTraP2, band interpolation and Boltzmann transport (46 atoms, 4 bands, 537 irreducible k-points): 17 s on 4 vCPUs (AMD EPYC).", "Together these used 5.0 vCPU-hours."]}}